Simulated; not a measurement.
{"formula": "ZrSiO4", "space_group": "I4_1/amd", "property": "a dopant's or impurity's charge states, levels and formation energy", "of": {"defect": "Mn on Si's site"}, "series": ["Guests on Si's site in ZrSiO4 (I4_1/amd)", "Mn on Si's site in different crystals"], "results": {"r²SCAN": {"method": {"name": "r²SCAN supercell at one k-point, searched from several starting structures in PBEsol, corrected for its size, and set against HSE06's band edges", "program": "VASP 6.6.1 for the supercells and the alignment of the band edges, and our DFT code for the host's permittivities, gap in HSE06 and competing phases, with our own scripts for the search, the relaxations and the size correction", "known_error": "As it's run here, against 45 measured levels of 3d metals on a site (19 in Si or Ge), this method was 0.21 eV off on average, or 17% of the gap (101% at worst), and mostly too high, where guessing mid-gap is 24% off. Any that it didn't find in the gap (8) count as at its edge. That missed our pass mark, since it often mistook the change from one guest to another. As it's run here, 30 levels of 3d metals were 0.19 eV from measured ones on average, or 22% of their mean depth, and mostly too high. Any that it didn't find in the gap (1) count as at its edge. The tests of the method as it's run here weren't blind: the calculation, and our rules for which values count, were refined after results on those cases had been seen, though nothing was fitted to them. With earlier builds and no larger supercell, a blind test passed our mark on 28 levels of Ti to Cu, nearly all in tetrahedral semiconductors, whose depths were 0.18 eV from measured ones on average (21% of the mean depth), though both in gaps of over 3.5 eV were 0.8 eV too high. Formation energies were checked only for 8 interstitial 3d metals in Si, and were 0.43 eV (16%) from measured ones on average, and mostly too low.", "formation_energies": "They are VASP's, all lowered by 0.14 eV, which is our DFT code's difference from it on single points at a charge of 0, each with its own elements. That is because VASP's PAW files here are lighter. At a charge of +3 the shifted energy still lies about 0.15 eV above our DFT code's."}, "values": {"host_band_gap_in_HSE06_eV": 6.45, "stable_charges": [3, 2, 1, 0, -1, -2], "transition_levels": [{"charges": "+3/+2", "above_valence_band_eV": 0.09, "below_conduction_band_eV": 6.36}, {"charges": "+2/+1", "above_valence_band_eV": 0.72, "below_conduction_band_eV": 5.72}, {"charges": "+1/0", "above_valence_band_eV": 2.28, "below_conduction_band_eV": 4.17}, {"charges": "0/-1", "above_valence_band_eV": 3.34, "below_conduction_band_eV": 3.1}, {"charges": "-1/-2", "above_valence_band_eV": 4.6, "below_conduction_band_eV": 1.85}], "formation_energy_with_fermi_level_at_valence_band_top_eV": {"+3": -1.67, "+2": -1.58, "+1": -0.85, "0": 1.43, "-1": 4.77, "-2": 9.37}, "formation_energy_with_fermi_level_in_mid_gap_eV": 1.43, "growth_for_these_energies": {"favours_the_defect": "most", "chemical_potentials_from_elements_at_0_K_eV": {"Mn": -4.0, "Si": -7.11}, "in_equilibrium_with": ["solid MnO₂ from the Materials Project", "solid ZrO₂ from the Materials Project"]}, "unpaired_electrons": {"+3": null, "+2": 1, "+1": 2, "0": 3, "-1": 4, "-2": 5}}, "bader_charges": {"method": "Bader's partition of r²SCAN's density in our DFT code, on VASP's structures and spins, in units of e. They are usually much smaller than formal charges.", "by_the_cell's_charge": {"+3": {"guest": 2.09, "atom_that_it_replaces": 3.32, "nearest_neighbours": [{"element": "O", "count": 4, "mean_charge": -0.81, "in_the_perfect_crystal": -1.52}]}, "+2": {"guest": 2.05, "atom_that_it_replaces": 3.32, "nearest_neighbours": [{"element": "O", "count": 4, "mean_charge": -0.91, "in_the_perfect_crystal": -1.52}]}, "+1": {"guest": 2.01, "atom_that_it_replaces": 3.32, "nearest_neighbours": [{"element": "O", "count": 4, "mean_charge": -1.04, "in_the_perfect_crystal": -1.52}]}, "0": {"guest": 1.9, "atom_that_it_replaces": 3.32, "nearest_neighbours": [{"element": "O", "count": 4, "mean_charge": -1.15, "in_the_perfect_crystal": -1.52}]}, "−1": {"guest": 1.74, "atom_that_it_replaces": 3.32, "nearest_neighbours": [{"element": "O", "count": 4, "mean_charge": -1.24, "in_the_perfect_crystal": -1.52}]}, "−2": {"guest": 1.48, "atom_that_it_replaces": 3.32, "nearest_neighbours": [{"element": "O", "count": 4, "mean_charge": -1.29, "in_the_perfect_crystal": -1.52}]}}}, "second_code": {"method": "Our DFT code repeated the stable states in r²SCAN as single points on VASP's structures and spins, with its own PAW files and its own energies of the elements. It then searched each for a lower electronic state, with the spin free and the atoms held. The structures, the band edges, any change in a larger supercell and any hydrogen-like estimate are taken from the first calculation, so those aren't checked.", "levels_above_valence_band": {"(+3/+2)": {"VASP_eV": 0.09, "dft_eV": 0.14, "difference_as_percent_of_the_gap": 0.7}, "(+2/+1)": {"VASP_eV": 0.72, "dft_eV": 0.77, "difference_as_percent_of_the_gap": 0.6}, "(+1/0)": {"VASP_eV": 2.28, "dft_eV": 2.34, "difference_as_percent_of_the_gap": 1.0}, "(0/−1)": {"VASP_eV": 3.34, "dft_eV": 3.39, "difference_as_percent_of_the_gap": 0.7}, "(−1/−2)": {"VASP_eV": 4.6, "dft_eV": 4.62, "difference_as_percent_of_the_gap": 0.3}}, "formation_energy_from_the_elements_in_mid_gap": {"VASP_eV": 4.67, "dft_eV": 4.53, "difference_as_percent": -3.0}, "search_by_charge": {"+3": "It found no state more than 0.05 eV lower.", "+2": "It found no state more than 0.05 eV lower.", "+1": "It found no state more than 0.05 eV lower.", "0": "It found no state more than 0.05 eV lower.", "−1": "It found no state more than 0.05 eV lower.", "−2": "It found no state more than 0.05 eV lower."}}}, "HSE06": {"method": {"name": "HSE06 supercell at one k-point, with the atoms relaxed from where r²SCAN left them after a search in PBEsol, and also from where the other hybrid did, and corrected for its size", "program": "Our DFT code, after the semilocal runs in VASP 6.6.1, with our own scripts for the search, the relaxations and the size correction", "known_error": "As it's run here, against 45 measured levels of 3d metals on a site (19 in Si or Ge), this method was 0.18 eV off on average, or 16% of the gap (101% at worst), where guessing mid-gap is 24% off. Any that it didn't find in the gap (7) count as at its edge. That missed our pass mark, since it often mistook the change from one guest to another. As it's run here, 30 levels of 3d metals were 0.18 eV from measured ones on average, or 21% of their mean depth. Any that it didn't find in the gap (5) count as at its edge. The tests of the method as it's run here weren't blind: the calculation, and our rules for which values count, were refined after results on those cases had been seen, though nothing was fitted to them."}, "values": {"host_band_gap_eV": 6.46, "stable_charges": [2, 1, 0, -1, -2], "transition_levels": [{"charges": "+2/+1", "above_valence_band_eV": 0.14, "below_conduction_band_eV": 6.32}, {"charges": "+1/0", "above_valence_band_eV": 1.78, "below_conduction_band_eV": 4.68}, {"charges": "0/-1", "above_valence_band_eV": 2.92, "below_conduction_band_eV": 3.53}, {"charges": "-1/-2", "above_valence_band_eV": 4.28, "below_conduction_band_eV": 2.18}], "capture_of_a_carrier": {"charge_before": 0, "captures": "electron", "zero_phonon_line_eV": 3.53, "relaxation_energy_eV": 1.55, "mean_phonon_energy_meV": 92, "huang_rhys_factor": 16.9, "classical_barrier_to_nonradiative_capture_eV": 0.64, "emission_peak_if_radiative_eV": 1.99, "emission_width_at_300_K_eV": 0.91}}}, "DD-RSH-CAM": {"method": {"name": "DD-RSH-CAM supercell at one k-point, with the atoms relaxed from where r²SCAN left them after a search in PBEsol, and also from where the other hybrid did, and corrected for its size", "program": "Our DFT code, after the semilocal runs in VASP 6.6.1, with our own scripts for the search, the relaxations and the size correction", "known_error": "As it's run here, against 42 measured levels of 3d metals on a site (19 in Si or Ge), this method was 0.23 eV off on average, or 19% of the gap (89% at worst), where guessing mid-gap is 24% off. Any that it didn't find in the gap (7) count as at its edge. That missed our pass mark, since it often mistook the change from one guest to another. It gave no value for 3 more. As it's run here, 27 levels of 3d metals were 0.44 eV from measured ones on average, or 51% of their mean depth. We count that as a miss. Any that it didn't find in the gap (7) count as at its edge. It gave no value for 3 more, which may be the harder ones. The tests of the method as it's run here weren't blind: the calculation, and our rules for which values count, were refined after results on those cases had been seen, though nothing was fitted to them."}, "values": {"host_band_gap_eV": 8.0, "stable_charges": null, "transition_levels": [{"charges": "+1/0", "above_valence_band_eV": 1.76, "below_conduction_band_eV": 6.23}, {"charges": "0/-1", "above_valence_band_eV": 3.0, "below_conduction_band_eV": 5.0}, {"charges": "-1/-2", "above_valence_band_eV": 4.7, "below_conduction_band_eV": 3.3}], "capture_of_a_carrier": {"charge_before": -2, "captures": "hole", "zero_phonon_line_eV": 4.7, "relaxation_energy_eV": 1.52, "mean_phonon_energy_meV": 87, "huang_rhys_factor": 17.4, "classical_barrier_to_nonradiative_capture_eV": 1.66, "emission_peak_if_radiative_eV": 3.18, "emission_width_at_300_K_eV": 0.89}}}}, "formation_energy_from_the_elements_in_mid_gap": {"about": "The guest comes from its element at 0 K, and any atom that it replaces returns to its own, so no compound limits their chemical potentials. The Fermi level is in the middle of HSE06's gap, and each method has its own lowest charge there. The elements have r²SCAN's structures and magnetic orders in each method, but for weak moments and moves worth under 0.05 eV, and any change that r²SCAN found in a larger supercell is added in each. Unless it's noted otherwise, the r²SCAN and rev-vdW-DF2 values are VASP's, shifted by our DFT code's difference from it on single points in r²SCAN. The HSE06 value comes from the same code and supercells as its levels, with no dispersion forces. The rev-vdW-DF2 value comes from single points in VASP on r²SCAN's structures and spins, at each charge within 0.5 eV of the lowest in r²SCAN. HSE06's and rev-vdW-DF2's formation energies haven't been checked against measurements. The charge in mid-gap is 0 in r²SCAN, −1 in HSE06, 0 in rev-vdW-DF2. HSE06's value rests on elemental Mn, and a hybrid is poorly suited to a magnetic metal.", "r²SCAN": {"program": "VASP, shifted towards our DFT code", "charge": 0, "energy_eV": 4.53}, "HSE06": {"program": "our DFT code", "charge": -1, "energy_eV": 4.41, "by_charge_with_fermi_level_at_valence_band_top_eV": {"+2": 2.8, "+1": 2.94, "0": 4.72, "−1": 7.64, "−2": 11.92}}, "rev-vdW-DF2": {"program": "VASP, shifted towards our DFT code", "charge": 0, "energy_eV": 4.5}, "agreement": {"on_the_sign": "they agree", "spread_eV": 0.12, "spread_as_percent_of_the_mean_size": 3}}, "explaining_quantities": {"about": "These are for the first supercell, and the charges that came out stable, except those whose energy is only an estimate. Each functional relaxes from the last one's structure, and stops once it's predicted to gain under 8 meV more (16 in r²SCAN, after its first step), so distances may be a few hundredths of an Å off its own minimum, or still the last one's. One k-point can split bonds that should be equal, by as much as 6% for a soft centre in a narrow gap, and so a splitting of that size doesn't show a real distortion. A guest's move off its site may be false too. Orbitals are Kohn–Sham ones at the supercell's one k-point, which misses the band edges, and count from that functional's own valence-band top with no correction for the cell's charge, so they aren't transition levels. The nearest atoms needn't all be bonded.", "host_band_edges_on_r²SCAN's_structure_with_the_mean_potentials_aligned": {"r²SCAN": {"valence_band_top_eV": 0.0, "conduction_band_bottom_eV": 5.23}, "HSE06": {"valence_band_top_eV": -0.82, "conduction_band_bottom_eV": 5.63}}, "host_static_permittivity_in_r²SCAN_principal_values": [11.9, 12.6, 12.6], "r²SCAN": {"moments_and_shares": "within VASP's atomic spheres", "by_charge": {"+3": {"is_settled": false, "guest_off_its_site_Å": 0.0, "largest_move_of_a_host_atom_Å": 0.15, "the_cell's_moment_μB": 0, "highest_filled_orbital": {"eV": -0.05, "percent_on_the_guest": 0}, "lowest_empty_orbital": {"eV": 0.12, "percent_on_the_guest": 54}}, "+2": {"nearest_atoms_Å": {"O": [1.64, 1.64, 1.64, 1.64]}, "guest_off_its_site_Å": 0.0, "largest_move_of_a_host_atom_Å": 0.11, "the_cell's_moment_μB": 1, "moment_on_the_guest_μB": 1.01, "highest_filled_orbital": {"eV": -0.05, "percent_on_the_guest": 0}, "lowest_empty_orbital": {"eV": 0.31, "percent_on_the_guest": 47}}, "+1": {"nearest_atoms_Å": {"O": [1.68, 1.68, 1.68, 1.68]}, "guest_off_its_site_Å": 0.0, "largest_move_of_a_host_atom_Å": 0.07, "the_cell's_moment_μB": 2, "moment_on_the_guest_μB": 1.67, "highest_filled_orbital": {"eV": 0.32, "percent_on_the_guest": 43}, "lowest_empty_orbital": {"eV": 1.92, "percent_on_the_guest": 63}}, "0": {"nearest_atoms_Å": {"O": [1.75, 1.75, 1.75, 1.75]}, "guest_off_its_site_Å": 0.0, "largest_move_of_a_host_atom_Å": 0.16, "the_cell's_moment_μB": 3, "moment_on_the_guest_μB": 2.63, "highest_filled_orbital": {"eV": 1.38, "percent_on_the_guest": 57}, "lowest_empty_orbital": {"eV": 2.81, "percent_on_the_guest": 62}}, "-1": {"nearest_atoms_Å": {"O": [1.82, 1.82, 1.82, 1.82]}, "guest_off_its_site_Å": 0.0, "largest_move_of_a_host_atom_Å": 0.31, "the_cell's_moment_μB": 4, "moment_on_the_guest_μB": 3.47, "highest_filled_orbital": {"eV": 2.04, "percent_on_the_guest": 61}, "lowest_empty_orbital": {"eV": 3.51, "percent_on_the_guest": 65}}, "-2": {"nearest_atoms_Å": {"O": [1.89, 1.89, 1.89, 1.89]}, "guest_off_its_site_Å": 0.0, "largest_move_of_a_host_atom_Å": 0.3, "the_cell's_moment_μB": 5, "moment_on_the_guest_μB": 4.25, "highest_filled_orbital": {"eV": 3.29, "percent_on_the_guest": 70}, "lowest_empty_orbital": {"eV": 5.28, "percent_on_the_guest": 0}}}}, "HSE06": {"moments_and_shares": "Hirshfeld's and Voronoi's, in our DFT code", "by_charge": {"+2": {"guest_off_its_site_Å": 0.0, "largest_move_of_a_host_atom_Å": 0.11, "the_cell's_moment_μB": 1, "moment_on_the_guest_μB": 0.98, "highest_filled_orbital": {"eV": -0.05, "percent_on_the_guest": 0}, "lowest_empty_orbital": {"eV": 1.33, "percent_on_the_guest": 44}}, "+1": {"nearest_atoms_Å": {"O": [1.66, 1.66, 1.66, 1.66]}, "guest_off_its_site_Å": 0.0, "largest_move_of_a_host_atom_Å": 0.07, "the_cell's_moment_μB": 2, "moment_on_the_guest_μB": 1.68, "highest_filled_orbital": {"eV": 0.03, "percent_on_the_guest": 21}, "lowest_empty_orbital": {"eV": 3.36, "percent_on_the_guest": 54}}, "0": {"nearest_atoms_Å": {"O": [1.73, 1.73, 1.73, 1.73]}, "guest_off_its_site_Å": 0.0, "largest_move_of_a_host_atom_Å": 0.15, "the_cell's_moment_μB": 3, "moment_on_the_guest_μB": 2.62, "highest_filled_orbital": {"eV": 0.88, "percent_on_the_guest": 38}, "lowest_empty_orbital": {"eV": 4.29, "percent_on_the_guest": 54}}, "-1": {"nearest_atoms_Å": {"O": [1.81, 1.81, 1.81, 1.81]}, "guest_off_its_site_Å": 0.0, "largest_move_of_a_host_atom_Å": 0.29, "the_cell's_moment_μB": 4, "moment_on_the_guest_μB": 3.49, "highest_filled_orbital": {"eV": 1.68, "percent_on_the_guest": 44}, "lowest_empty_orbital": {"eV": 5.1, "percent_on_the_guest": 59}}, "-2": {"nearest_atoms_Å": {"O": [1.91, 1.91, 1.91, 1.91]}, "guest_off_its_site_Å": 0.0, "largest_move_of_a_host_atom_Å": 0.31, "the_cell's_moment_μB": 5, "moment_on_the_guest_μB": 4.36, "highest_filled_orbital": {"eV": 2.87, "percent_on_the_guest": 59}, "lowest_empty_orbital": {"eV": 6.49, "percent_on_the_guest": 0}}}}, "DD-RSH-CAM": {"moments_and_shares": "Hirshfeld's and Voronoi's, in our DFT code", "by_charge": {"+3": {"is_settled": false, "nearest_atoms_Å": {"O": [1.63, 1.75]}, "guest_off_its_site_Å": 0.16, "largest_move_of_a_host_atom_Å": 0.19, "the_cell's_moment_μB": 2, "moment_on_the_guest_μB": 2.1, "highest_filled_orbital": {"eV": 0.03, "percent_on_the_guest": 0}, "lowest_empty_orbital": {"eV": 3.05, "percent_on_the_guest": 10}}, "+1": {"is_settled": false, "nearest_atoms_Å": {"O": [1.65, 1.65, 1.65, 1.65]}, "guest_off_its_site_Å": 0.0, "largest_move_of_a_host_atom_Å": 0.07, "the_cell's_moment_μB": 2, "moment_on_the_guest_μB": 2.03, "highest_filled_orbital": {"eV": -0.04, "percent_on_the_guest": 0}, "lowest_empty_orbital": {"eV": 4.49, "percent_on_the_guest": 50}}, "0": {"is_settled": false, "nearest_atoms_Å": {"O": [1.73, 1.73, 1.73, 1.73]}, "guest_off_its_site_Å": 0.0, "largest_move_of_a_host_atom_Å": 0.15, "the_cell's_moment_μB": 3, "moment_on_the_guest_μB": 2.82, "highest_filled_orbital": {"eV": 0.24, "percent_on_the_guest": 21}, "lowest_empty_orbital": {"eV": 5.68, "percent_on_the_guest": 54}}, "-1": {"is_settled": false, "nearest_atoms_Å": {"O": [1.82, 1.82, 1.82, 1.82]}, "guest_off_its_site_Å": 0.0, "largest_move_of_a_host_atom_Å": 0.29, "the_cell's_moment_μB": 4, "moment_on_the_guest_μB": 3.63, "highest_filled_orbital": {"eV": 0.91, "percent_on_the_guest": 27}, "lowest_empty_orbital": {"eV": 6.78, "percent_on_the_guest": 60}}, "-2": {"is_settled": false, "nearest_atoms_Å": {"O": [1.92, 1.92, 1.92, 1.92]}, "guest_off_its_site_Å": 0.0, "largest_move_of_a_host_atom_Å": 0.33, "the_cell's_moment_μB": 5, "moment_on_the_guest_μB": 4.5, "highest_filled_orbital": {"eV": 2.11, "percent_on_the_guest": 49}, "lowest_empty_orbital": {"eV": 8.0, "percent_on_the_guest": 0}}}}}, "structure": {"host": {"relaxed_in": "r²SCAN", "relaxed_by": "our DFT code", "origin_choice": 2, "cell": {"a": 6.623, "c": 5.988}, "sites": [["Zr", "4a", 0, 0.75, 0.125], ["Si", "4b", 0, 0.25, 0.375], ["O", "16h", 0, 0.066, 0.1958]], "starting_structure": "a measured one from the Crystallography Open Database"}, "defect_in_r²SCAN": {"supercell_vectors_Å": [[6.623, -6.623, 5.988], [6.623, 6.623, 5.988], [-6.623, -6.623, 5.988]], "the_16_nearest_atoms_from_the_guest_by_charge_Å": {"+3, not settled": [["O", -1.26, 0.0, 1.0], ["O", 0.01, 1.26, -0.99], ["O", -0.01, -1.25, -1.01], ["O", 1.26, -0.02, 1.0], ["Zr", 0.0, 0.0, -3.14], ["Zr", 0.0, 0.0, 3.14], ["O", 0.0, 2.02, 2.51], ["O", 2.02, 0.0, -2.51], ["O", 0.0, -2.02, 2.51], ["O", -2.02, 0.0, -2.51], ["O", 1.21, -3.29, 0.41], ["O", 3.29, 1.21, -0.41], ["O", -1.21, -3.29, 0.41], ["O", -3.3, -1.21, -0.41], ["O", -3.3, 1.21, -0.41], ["O", 3.3, -1.21, -0.41]], "+2": [["O", -1.25, 0.0, 1.06], ["O", 0.0, 1.25, -1.06], ["O", 1.25, -0.01, 1.06], ["O", -0.01, -1.24, -1.07], ["Zr", 0.0, 0.0, 3.1], ["Zr", 0.0, 0.0, -3.1], ["O", 0.0, 2.05, 2.53], ["O", 2.05, 0.0, -2.54], ["O", -2.05, 0.01, -2.54], ["O", 0.0, -2.05, 2.54], ["O", 1.21, -3.29, 0.41], ["O", -1.21, -3.3, 0.41], ["O", 3.3, 1.22, -0.41], ["O", -3.3, 1.22, -0.41], ["O", -3.3, -1.21, -0.41], ["O", 3.3, -1.21, -0.41]], "+1": [["O", 0.0, 1.25, -1.11], ["O", -1.25, 0.0, 1.12], ["O", 1.25, -0.01, 1.12], ["O", 0.0, -1.25, -1.12], ["Zr", 0.0, 0.0, 3.06], ["Zr", 0.0, 0.0, -3.06], ["O", 0.0, 2.07, 2.56], ["O", 2.07, 0.0, -2.56], ["O", -2.07, 0.0, -2.56], ["O", 0.0, -2.07, 2.56], ["O", 1.21, -3.3, 0.42], ["O", 3.3, 1.22, -0.42], ["O", -1.22, -3.3, 0.42], ["O", -3.31, 1.22, -0.42], ["O", 3.31, -1.22, -0.42], ["O", -3.3, -1.21, -0.42]], "0": [["O", 0.0, -1.23, -1.23], ["O", -1.23, 0.0, 1.23], ["O", 0.0, 1.23, -1.23], ["O", 1.23, 0.0, 1.23], ["Zr", 0.0, 0.0, -3.05], ["Zr", 0.0, 0.0, 3.05], ["O", 0.0, 2.1, 2.59], ["O", 2.1, 0.0, -2.59], ["O", 0.0, -2.1, 2.59], ["O", -2.1, 0.0, -2.59], ["O", 3.28, 1.21, -0.42], ["O", -3.28, 1.21, -0.42], ["O", 1.21, 3.28, 0.42], ["O", 1.21, -3.28, 0.42], ["O", 3.28, -1.22, -0.42], ["O", -1.22, -3.28, 0.42]], "-1": [["O", 0.21, -1.27, -1.28], ["O", -1.27, 0.21, 1.28], ["O", -0.21, 1.27, -1.28], ["O", 1.27, -0.21, 1.28], ["Zr", 0.0, 0.0, -3.02], ["Zr", 0.0, 0.0, 3.02], ["O", -0.06, -2.11, 2.6], ["O", 0.06, 2.11, 2.6], ["O", 2.11, 0.06, -2.6], ["O", -2.11, -0.06, -2.6], ["O", 3.26, 1.2, -0.4], ["O", 1.2, 3.26, 0.4], ["O", -3.26, -1.2, -0.4], ["O", -1.2, -3.26, 0.4], ["O", -3.3, 1.23, -0.44], ["O", 3.3, -1.23, -0.44]], "-2": [["O", 0.0, -1.33, -1.35], ["O", -1.33, 0.0, 1.35], ["O", 0.0, 1.33, -1.34], ["O", 1.33, 0.0, 1.34], ["Zr", 0.0, 0.0, 3.01], ["Zr", 0.0, 0.0, -3.01], ["O", 0.0, -2.11, 2.6], ["O", -2.11, 0.0, -2.59], ["O", 0.0, 2.12, 2.6], ["O", 2.12, 0.0, -2.6], ["O", -1.22, -3.28, 0.43], ["O", -3.28, -1.22, -0.43], ["O", 1.23, -3.28, 0.43], ["O", 3.28, 1.23, -0.43], ["O", 3.28, -1.22, -0.43], ["O", -3.28, 1.23, -0.43]]}}}, "notes": {"on all the methods": ["Charges from +3 to −3 were calculated, in a supercell of 96 atoms whose images lie 11.1 Å apart. There, at one mean-value k-point, away from Γ, VASP relaxed 69 defect structures with PBEsol, and then, with r²SCAN, the best at each charge that the defect held. A relaxation stops, often at its first step in the second functional, once it is predicted to gain under 4 meV more in the first or 8 meV in the second (16 after its first step), and that gain is counted. One that runs out of steps may have up to 50 meV left. The size correction (after Kumagai and Oba) uses a static permittivity of 11.9 to 12.6 by axis. Of the structures in PBEsol, 32 began from random distortions, at charges of +3, +2, +1, 0, −1 and −2, and one of these came to no usable end. Where PBEsol left other forms near the best there, the lowest few were relaxed in r²SCAN too. That stage found no clearly lower state that is counted.", "With r²SCAN, VASP also ran the states that are stable or nearly so in a larger supercell, of 252 atoms whose images lie 14.5 Å apart, but not every run there finished and came to rest. So they all keep the first cell's energies.", "Only the nearest neighbours are listed, so longer bonds may be left out.", "Every value leaves out spin–orbit coupling, which in r²SCAN hardly changes the host's gap.", "The host was relaxed with its symmetry kept. On a coarser k-mesh that both codes took, VASP's gap with the supercell's PAW files differs from our DFT code's in HSE06 by +0.007 eV (+0.1%), and in DD-RSH-CAM by +0.024 eV (+0.3%).", "DD-RSH-CAM's share of exact exchange comes from the electronic permittivity in r²SCAN, and wasn't made self-consistent. Fitted to the screening in the random-phase approximation on r²SCAN's bands, its inverse range is 1.47 Å⁻¹.", "The search can still miss a lower structure. In 91 settled defects of a random sample, twelve further random starting structures at each charge that they held lowered the least energy at some Fermi level by over 0.1 eV in 11, in r²SCAN's first supercell. The median of those falls was 0.4 eV (17% of the gap), and the largest 1.9 eV. Counting unstable charges too, 27 of 424 states fell by over 0.1 eV. This record's values include no such further random structures.", "To scale any error here, 0.1 eV is 1.6% of this crystal's gap in HSE06. The tests and other runs of ours that the methods' notes cite mostly used earlier builds of the programs."], "on r²SCAN": ["Aligned by the mean electrostatic potential, HSE06's valence-band top lies 0.82 eV below r²SCAN's, and its conduction-band bottom 0.40 eV above r²SCAN's, whose gap is 5.23 eV with the supercell's settings. Unless it is said below, a deep level stays put while those edges move, so its depth changes by that edge's shift.", "Of that relaxation, 0.33 eV is the correction for the cell's size, mostly for the ions' polarisation beyond it. The motion and its forces are only those within the cell. By the forces that set off that motion, the phonons' mean energy is 79 meV, and so the Huang–Rhys factor is 16. That makes the band 0.75 eV wide at half its height in the cold, and 0.78 eV at 300 K. The two states' parabolas cross 0.84 eV up, which is the classical barrier to capture without light. Any error in HSE06's gap passes into these energies. Stiff modes rule the phonons' mean energy, so the Huang–Rhys factor is a lower bound. This isn't the light of a transition within Mn's own d or f shells, which wasn't calculated. The hole is taken from its band's edge, though by this method it first traps itself in this crystal, by 0.32 eV, which would lower the zero-phonon line by as much. In our tests of an earlier version of this method in GaN, emission peaks were 0.15 to 0.9 eV too low, or 4 to 26% of its gap.", "At a charge of +1 at least one starting structure didn't settle, or moved atoms too far out for this cell, and is left out. Where Mn has a partly filled d or f shell, its levels are less sure, since r²SCAN misplaces such a shell. At a charge of +3 a state with two unpaired electrons lay lowest in PBEsol, but had some of its charge in a band. So the one that was kept, with no unpaired electrons, may be an excited state, and that charge more stable than it seems. That near the valence-band top, and at so high a charge, (+3/+2) may not lie in the gap at all, given the error of the correction for the cell's size.", "O₂ is taken as no richer than at 1000 K and 1 bar, and all else is at 0 K. With the Fermi level less than 0.85 eV above the valence-band top, or less than 1.76 eV below the conduction-band bottom, its energy is below zero, so it would form until it had pushed the Fermi level back.", "The level (+3/+2) lies inside r²SCAN's own valence band, and would leave the gap if it moved with that edge to HSE06's. The level (+2/+1) lies inside r²SCAN's own valence band, and would leave the gap if it moved with that edge to HSE06's. By this method, the last hole at a charge of +3 is bound hardly more deeply, if at all, than one that traps itself in the perfect crystal, which gains 0.32 eV with its self-interaction avoided. So it may belong or pass to the host, and that charge may not be stable. Its structure at a charge of −2 isn't described here, and may differ by bonds that are broken or made. HSE06 often makes so wide a gap too narrow, by a few tenths of an eV or, in the widest, by over 2 eV, so levels may lie further from one edge or both than is given, and one just inside the true gap may be missed. The edges' error also passes into the formation energies of charged states, and of those with a shallow or localised carrier.", "The chemical potentials rest on energies at 0 K in r²SCAN, by our DFT code, of the elements, the host and any competing phases, each relaxed within its symmetry and searched for lower magnetic states in small cells. Those phases were picked from lists of known and predicted crystals by earlier calculations and learned potentials' estimates, so one may have been missed. Unmeasured cells that seem to be only the host with a little of the guest weren't counted.", "The formation energy depends only on the difference between the two chemical potentials, and other pairs may give the same."], "on HSE06": ["Our DFT code then relaxed the perfect cell and nine of the defect's structures in HSE06, on the same lattice. The perfect cell's atoms moved by up to 0.01 Å, which gained 0.02 eV, and the defect's structures were given the same moves beforehand. The valence-band top and the gap of 6.46 eV are HSE06's by our DFT code for the crystal's own cell, whose atoms were relaxed likewise, but on a k-mesh and with its symmetry kept. That widened the gap by 0.01 eV.", "At each structure's end our DFT code searched for a lower electronic state, with the net spin free. The atoms were held in that search, so it can miss a state that is lower only once they have moved. For the states that count it found none more than 0.03 eV lower.", "At a charge of +3 the defect was also relaxed from the structure and spin that it has in DD-RSH-CAM, which gave the state that counts, whose gain on relaxing is from there. At a charge of +2 the defect was also relaxed from the structure and spin that it has in DD-RSH-CAM, which gave no clearly lower state that it holds tightly.", "As the Fermi level rises through the gap, the defect's charge goes from +2 to +1, then 0, then −1, then −2. (+2/+1) lies 0.14 eV above the valence-band top and 6.32 eV below the conduction-band bottom. (+1/0) lies 1.78 eV above the valence-band top and 4.68 eV below the conduction-band bottom. (0/−1) lies 2.92 eV above the valence-band top and 3.53 eV below the conduction-band bottom. (−1/−2) lies 4.28 eV above the valence-band top and 2.18 eV below the conduction-band bottom.", "The defect's own relaxation in HSE06 gained 0.53 eV at +3, 0.07 eV at +2, 0.03 eV at +1, 0.02 eV at 0, 0.01 eV at −1 and 0.02 eV at −2.", "At a charge of 0 the defect can capture an electron from the conduction-band bottom, which frees 3.53 eV. The atoms then move, by 2.2 amu^½ Å in mass-weighted distance, and give 1.55 eV to phonons, so the emission peaks at 1.99 eV. Of that relaxation, 0.35 eV is the correction for the cell's size, mostly for the ions' polarisation beyond it. The motion and its forces are only those within the cell. By the forces that set off that motion, the phonons' mean energy is 92 meV, and so the Huang–Rhys factor is 17. That makes the band 0.89 eV wide at half its height in the cold, and 0.91 eV at 300 K. The two states' parabolas cross 0.64 eV up, which is the classical barrier to capture without light. Any error in HSE06's gap passes into these energies. Stiff modes rule the phonons' mean energy, so the Huang–Rhys factor is a lower bound. This isn't the light of a transition within Mn's own d or f shells, which wasn't calculated. This hybrid's light, as it's calculated here, wasn't checked against measurement.", "At a charge of +1 at least one starting structure didn't settle, or moved atoms too far out for this cell, and is left out. Where Mn has a partly filled d or f shell, its levels are less sure, since its starting structures and spins come from semilocal functionals, and a hybrid too can misplace such a shell. That near the valence-band top, and at so high a charge, (+2/+1) may not lie in the gap at all, given the error of the correction for the cell's size.", "HSE06 often makes so wide a gap too narrow, by a few tenths of an eV or, in the widest, by over 2 eV, so levels may lie further from one edge or both than is given, and one just inside the true gap may be missed."], "on DD-RSH-CAM": ["Our DFT code then relaxed the perfect cell and eight of the defect's structures in DD-RSH-CAM, on the same lattice. The perfect cell's atoms moved by up to 0.01 Å, which gained 0.13 eV, and the defect's structures were given the same moves beforehand. The valence-band top and the gap of 8.00 eV are DD-RSH-CAM's by our DFT code for the crystal's own cell, whose atoms were relaxed likewise, but on a k-mesh and with its symmetry kept. That narrowed the gap by 0.01 eV. DD-RSH-CAM's share of exact exchange falls from 100% at short range to 26% at long range, which is the inverse of the crystal's electronic permittivity, and is half way between at 0.3 Å. Where a band edge is made of d levels whose shell isn't full, DD-RSH-CAM's gap can be far too wide: by 1 to 3 eV in the monoxides from MnO to NiO (Liu et al., 2020, J. Phys.: Condens. Matter 32, 015502). In our tests it is 0.7 eV too wide in TiO₂, whose shell is empty, and in LiCoO₂, whose cobalt has no moment, it is 6.5 eV where HSE06 gives 4.2.", "At a charge of +3 the last holes include some on the host's atoms, up to 5.4 Å from the guest. Their level of 0.71 eV is hardly deeper, if at all, than that of a hole in the perfect crystal, which we estimate at 1.02 eV. So that charge isn't counted. Whether a charge more positive than +1 is stable isn't known.", "At each structure's end our DFT code searched for a lower electronic state, with the net spin free. The atoms were held in that search, so it can miss a state that is lower only once they have moved. For the states that count it found none more than 0.03 eV lower.", "At a charge of +2 the defect was also relaxed from the structure and spin that it has in HSE06, which gave no clearly lower state that it holds tightly.", "As the Fermi level rises through the gap, the defect's charge seems to go from +3 to +1, then 0, then −1, then −2. (+3/+1) isn't settled, and came out 0.71 eV above the valence-band top and 7.28 eV below the conduction-band bottom. It takes more than one electron at once (negative U), and there the charge +2 lies 0.25 eV higher. (+1/0) lies 1.76 eV above the valence-band top and 6.23 eV below the conduction-band bottom. (0/−1) lies 3.00 eV above the valence-band top and 5.00 eV below the conduction-band bottom. (−1/−2) lies 4.70 eV above the valence-band top and 3.30 eV below the conduction-band bottom.", "That puts (+3/+2) 6.35 eV, (+2/+1) 5.72 eV, (+1/0) 4.17 eV, (0/−1) 3.10 eV and (−1/−2) 1.85 eV below HSE06's conduction-band bottom.", "The defect's own relaxation in DD-RSH-CAM gained 1.22 eV at +3, 0.32 eV at +2, 0.03 eV at +1, 0.02 eV at 0, 0.03 eV at −1 and 0.10 eV at −2.", "At a charge of −2 the defect can capture a hole from the valence-band top, which frees 4.70 eV. The atoms then move, by 2.2 amu^½ Å in mass-weighted distance, and give 1.52 eV to phonons, so the emission peaks at 3.18 eV. Of that relaxation, 0.34 eV is the correction for the cell's size, mostly for the ions' polarisation beyond it. The motion and its forces are only those within the cell. By the forces that set off that motion, the phonons' mean energy is 87 meV, and so the Huang–Rhys factor is 17. That makes the band 0.86 eV wide at half its height in the cold, and 0.89 eV at 300 K. The two states' parabolas cross 1.7 eV up, which is the classical barrier to capture without light. Any error in DD-RSH-CAM's gap passes into these energies. Stiff modes rule the phonons' mean energy, so the Huang–Rhys factor is a lower bound. This isn't the light of a transition within Mn's own d or f shells, which wasn't calculated. This hybrid's light, as it's calculated here, wasn't checked against measurement.", "At a charge of +1 at least one starting structure didn't settle, or moved atoms too far out for this cell, and is left out. Where Mn has a partly filled d or f shell, its levels are less sure, since its starting structures and spins come from semilocal functionals, and a hybrid too can misplace such a shell.", "The search can miss holes that are trapped on separate anions, and the hybrid was given a further start for them only where its notes say so, on one choice of atoms. So a state with several holes may lie lower than any here, by some tenths of an eV or more, which would move or add levels on the valence band's side."]}, "run_times": ["HSE06 single point, with a search for lower states, in our DFT code, 2 runs (96 atoms): 1,088 to 1,209 s each on 8 vCPUs (Intel Xeon).", "HSE06 relaxation, with a search for lower states, in our DFT code, 10 runs (96 atoms): 445 to 3,578 s each on 8 vCPUs (AMD EPYC, Intel Xeon).", "HSE06 band edges of the host in our DFT code (12 atoms): 14 s on 16 vCPUs (AMD EPYC).", "HSE06 relaxation of the host's own cell in our DFT code (12 atoms): 37 s on 8 vCPUs (Intel Xeon).", "HSE06 band edges of the host in our DFT code (12 atoms): 145 s on 8 vCPUs (Intel Xeon).", "DD-RSH-CAM single point, with a search for lower states, in our DFT code, 2 runs (96 atoms): 566 to 2,705 s each on 8 vCPUs (AMD EPYC, Intel Xeon).", "DD-RSH-CAM relaxation, with a search for lower states, in our DFT code, 9 runs (96 atoms): 405 to 11,917 s each on 8 vCPUs (AMD EPYC, Intel Xeon).", "DD-RSH-CAM band edges of the host in our DFT code (12 atoms): 18 s on 16 vCPUs (AMD EPYC).", "DD-RSH-CAM relaxation of the host's own cell in our DFT code (12 atoms): 68 s on 8 vCPUs (AMD EPYC).", "DD-RSH-CAM band edges of the host in our DFT code (12 atoms): 216 s on 8 vCPUs (Intel Xeon).", "HSE06 single point of a reference in our DFT code, 2 runs (2 to 29 atoms): 11 to 1,838 s each on 8 vCPUs (AMD EPYC).", "r²SCAN single point, with a search for lower states, in our DFT code, 7 runs (96 atoms): 65 to 129 s each on 8 vCPUs (AMD EPYC, Intel Xeon).", "r²SCAN single point of a reference in our DFT code, 2 runs (2 to 29 atoms): 3 to 104 s each on 8 vCPUs (AMD EPYC)."]}